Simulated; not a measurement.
{"formula": "K6Br5Cl", "space_group": "C2/m", "property": "effective masses", "method": {"name": "r²SCAN+rVV10 without spin–orbit coupling or phonons, as the bare bands' conductivity masses, averaged over each edge's carriers at 300 K", "program": "The DFT code and BoltzTraP2 26.3.1", "known_error": "We have no test on bands as narrow as its holes', whose masses depend strongly on the functional, and whose real carriers often hop as small polarons, while in our tests the electrons' masses of 12 semiconductors were 8% off HSE06's."}, "notes": ["A carrier's mass is the harmonic mean over directions.", "The distance to the next band is the least at one k-point, among the states within 0.1 eV of the edge.", "The remaining notes are on the crystal's structure and ground state.", "The gap of a halide in r²SCAN+rVV10 is typically 25 to 35% too narrow, by our tests."], "structure": {"cell": {"a": 7.95, "b": 13.768, "c": 7.948, "beta": 109.48}, "sites": [["K", "4i", 0.2567, 0, 0.7462], ["K", "8j", 0.2446, 0.3372, 0.7456], ["Br", "2a", 0, 0, 0], ["Br", "4g", 0, 0.3313, 0], ["Br", "4h", 0, 0.1664, 0.5], ["Cl", "2d", 0, 0.5, 0.5]], "relaxed_in": "r²SCAN+rVV10", "starting_structure": "a calculated one from the Alexandria database"}, "values": {"electron_mass_mₑ": 0.4, "electron_density_of_states_mass_mₑ": 0.39, "effective_density_of_conduction_states_at_300_K_per_cm3": 6.1e+18, "conduction_bottom_at": "Γ", "distance_to_the_next_conduction_band_eV": 1.89, "hole_mass_mₑ": 3.5, "hole_masses_by_direction_mₑ": {"at 4° from the normal to the ab plane": 3.7, "across that direction": 3.4}, "hole_density_of_states_mass_mₑ": 5.8, "effective_density_of_valence_states_at_300_K_per_cm3": 3.5e+20, "valence_top_at": "Γ", "distance_to_the_next_valence_band_eV": 0.0}, "ground_state": {"method": "r²SCAN+rVV10", "program": "dft", "energy_above_hull_meV_per_atom": 2, "magnetic_order": "none"}, "notes_on_the_results": {"notes": ["Three bands meet at the valence top, to within 5 meV."]}, "run_times": {"this_property": ["r²SCAN+rVV10 single point with band energies, 5 runs (12 atoms, 3×3×3 k-mesh): from 11 s (bands at 46 k-points) to 46 s (bands at 320 k-points) on 16 vCPUs, summing to 95 s.", "r²SCAN+rVV10 single point with band energies (12 atoms, 3×3×3 k-mesh, bands at 5 k-points): 8 s on 4 vCPUs (AMD EPYC).", "BoltzTraP2, band interpolation and Boltzmann transport (12 atoms, 11 bands, 467 irreducible k-points): 20 s on 4 vCPUs (AMD EPYC).", "Together these used 27 vCPU-minutes."]}}